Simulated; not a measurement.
{"formula": "YScZr2Sb2", "space_group": "I4mm", "property": "relaxed structure and formation energy", "method": {"name": "r²SCAN", "program": "dft", "known_error": "On compounds other than oxides and halides in our tests, it missed measured formation enthalpies by 0.06 eV per atom and volumes by 1.6% on average. Its competing phases and elements may have used any of our builds. Put on one zero, their energies agreed within 0.13 meV per atom in nine of ten, but about one magnetic run in fifty ended in another state."}, "notes": ["A learned potential took the relaxation's first steps, and DFT finished it. No distortion of lower symmetry was looked for, except any that an order of spins or orbitals brings, so the crystal may be unstable against one.", "The values with spin–orbit coupling rest on a further run, with no atom moved and the spins started along c. All the others leave it out.", "The hull is built from a list of measured and predicted phases of these elements, in the same method. Most of those were relaxed by a learned potential and then loosely by DFT, which in a few left the potential's cell as it was.", "In our tests the cohesive energies of 22 transition metals missed by 0.4 eV per atom on average, and a compound carries its elements' errors in proportion.", "The states at the Fermi level are averaged over about 0.1 eV.", "A label such as Sb1 counts that element's sites, in the structure's order.", "Our list of phases has no other structure of this formula, so none was compared."], "caution": "Some of these results are doubtful; see the notes after them.", "structure": {"cell": {"a": 4.227, "c": 16.346}, "sites": [["Y", "2a", 0, 0, 0], ["Sc", "2a", 0, 0, 0.3509], ["Zr", "4b", 0, 0.5, 0.1796], ["Sb", "2a", 0, 0, 0.5422], ["Sb", "2a", 0, 0, 0.814]], "relaxed_in": "r²SCAN", "before_relaxation": {"source": "a calculated one from the Open Quantum Materials Database", "space_group": "I4mm", "cell": {"a": 4.221, "c": 16.33}, "sites": [["Y", "2a", 0, 0, 0], ["Sc", "2a", 0, 0, 0.3524], ["Zr", "4b", 0, 0.5, 0.1797], ["Sb", "2a", 0, 0, 0.5418], ["Sb", "2a", 0, 0, 0.8143]]}}, "values": {"formation_energy_eV_per_atom": -0.874, "energy_above_hull_meV_per_atom": 25, "cohesive_energy_eV_per_atom": 4.98, "band_gap_eV": 0.0, "states_at_fermi_level_per_eV_per_atom": 0.96, "unenhanced_sommerfeld_coefficient_mJ_per_K2_per_mol_of_atoms": 2.25, "density_g_per_cm3": 6.37, "volume_Å3_per_atom": 24.34, "magnetic_order": "ferromagnetic", "kind_of_order_is_decided_in_this_method": true, "net_moment_μB_per_formula_unit": 0.66, "formation_energy_with_spin_orbit_eV_per_atom": -0.873, "band_gap_with_spin_orbit_eV": 0.0, "dimensions_of_bonding": 3, "is_polar": true, "nearest_neighbours_Å": {"Zr–Zr": 2.99, "Y–Sb": 3.04, "Sc–Sb": 3.05}, "neighbours": {"Y": "5 Sb (1 at 3.04 and 4 at 3.07 Å), 4 Zr at 3.62 Å and 4 Sc at 3.86 Å", "Sc": "5 Sb (4 at 3.05 and 1 at 3.13 Å), 4 Zr at 3.51 Å and 4 Y at 3.86 Å", "Zr": "4 Zr at 2.99 Å, 4 Sb (2 at 3.05 and 2 at 3.08 Å), 2 Sc at 3.51 Å and 2 Y at 3.62 Å [distorted cuboctahedron]", "Sb1": "4 Y at 3.07 Å, 4 Zr at 3.08 Å and 1 Sc at 3.13 Å", "Sb2": "1 Y at 3.04 Å, 4 Zr at 3.05 Å and 4 Sc at 3.05 Å"}, "lowest_mixture_of_other_formulas": [{"formula": "ScZrSb", "space_group": "P4/nmm", "share_of_atoms": 0.5, "formation_energy_eV_per_atom": -0.843, "structure_is_from": "our own calculations"}, {"formula": "YZrSb", "space_group": "P4/nmm", "share_of_atoms": 0.5, "formation_energy_eV_per_atom": -0.955, "structure_is_from": "OQMD"}], "energy_above_that_mixture_meV_per_atom": 25}, "notes_on_the_results": {"notes": ["The formation energy is relative to hcp Y (ferromagnetic in r²SCAN, unlike the real metal; the moments lower that metal by about 40 meV per Y atom), hcp Sc (ferromagnetic in r²SCAN, unlike the real metal; the moments lower that metal by about 40 meV per Sc atom), ω-Zr (lower in r²SCAN than its usual form) and rhombohedral Sb.", "DFT often gives a metal weak moments that the real one lacks, so this one's may not be real.", "Its states at the Fermi level have no value with spin–orbit coupling, since the ground state and the further runs with it and without it don't all have the same net moment, which may or may not be the coupling's doing."]}, "run_times": {"relaxation_and_ground_state": ["The learned potential PET-MAD, first guess at the structure, which DFT may not use (6 atoms): 13 s on 4 vCPUs (AMD EPYC).", "r²SCAN single point, 9 runs: from 11 s (6 atoms, 64 k-points, spin-polarised) to 3.2 min (12 atoms, 196 k-points, spin-polarised, light settings) on 4 vCPUs (AMD EPYC), summing to 7.9 min.", "r²SCAN single point, 2 runs (12 atoms, spin-polarised, light settings): 18 s (200 k-points) and 2.0 min (288 k-points) on 16 vCPUs (AMD EPYC).", "r²SCAN relaxation (6 atoms, 243 k-points, spin-polarised, 5 steps): 15 s on 16 vCPUs (AMD EPYC).", "r²SCAN single point with band energies (6 atoms, 576 k-points, bands at 157 k-points, spin-polarised): 17 s on 16 vCPUs (AMD EPYC).", "r²SCAN single point with density of states, 2 runs (6 atoms, 147 k-points, 1,176-point k-mesh for the density of states, spin-polarised): 54 to 58 s each on 4 vCPUs (AMD EPYC).", "r²SCAN+SOC single point with density of states (6 atoms, 147 k-points, 1,176-point k-mesh for the density of states): 42 s on 16 vCPUs (AMD EPYC).", "Together these used 97 vCPU-minutes."]}}